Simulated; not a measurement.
{"formula": "Hf5TiC5", "space_group": "C2/m", "property": "Bader charges", "method": {"name": "r²SCAN, with Bader's analysis of the density", "program": "our DFT code", "known_error": "In our tests on over 100 crystals, our DFT code's and VASP's mean charges of an element differed by 0.01 e in the median, and by about 0.3 e at most, in perchlorates, where our DFT code's match a calculation with all the electrons."}, "notes": ["Sites are numbered by element in the order of the structure's list, and are given only where an element's atoms differ by 0.05 e or more.", "A Bader charge is not an oxidation state: in a salt it's usually smaller, and in an alloy it also counts how the atoms share the space.", "Our own script averages the atoms' charges, and gives any maximum of the density on a bond between two like atoms of a non-metal or metalloid to those atoms.", "Electrons between the atoms, as in an electride, count as an atom's unless the density has a maximum there.", "The values leave out spin–orbit coupling."], "values": {"mean_charges_e": {"Hf": 1.75, "Ti": 1.79, "C": -2.1}, "charges_of_unlike_sites_e": {"Hf1": 1.47, "Hf2": 1.83, "Hf3": 1.8, "C1": -2.06, "C2": -2.12, "C3": -2.11}, "mean_basin_volumes_Å3": {"Hf": 13.3, "Ti": 8.6, "C": 14.0}}, "structure": {"cell": {"a": 10.235, "b": 4.585, "c": 6.514, "beta": 108.53}, "sites": [["Hf", "2a", 0, 0, 0], ["Hf", "4i", 0.3264, 0, 0.1735], ["Hf", "4i", 0.3308, 0, 0.6552], ["Ti", "2c", 0, 0, 0.5], ["C", "2d", 0, 0.5, 0.5], ["C", "4i", 0.1652, 0, 0.3343], ["C", "4i", 0.1645, 0, 0.8311]], "relaxed_in": "r²SCAN", "starting_structure": "a calculated one from the Alexandria database"}, "ground_state": {"method": "r²SCAN", "program": "our DFT code", "energy_above_hull_meV_per_atom": 94, "magnetic_order": "none"}, "run_times": {"this_property": ["Our DFT code, r²SCAN single point with Bader charges (11 atoms, 648 k-points): 14 s on 16 vCPUs (AMD EPYC)."]}}